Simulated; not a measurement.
{"material": "amorphous SiO₂/largely crystalline HfO₂ with an oxide layer of 50% Dy and 50% Li", "family": "dipole layers between amorphous silica and largely crystalline hafnia", "design": {"dopant": "Li", "codopant": "Dy", "share": 50}, "added_cations_1e14_per_cm2": {"Dy": 3.63, "Li": 3.63}, "method": "Learned potentials made this structure. NEP89 quenched the two films, and PET-MAD relaxed them, and then, with every mass set to 25 u, melted the middle of the stack at 5000 K, held it at 3200 K for 4.5 ps, cooled it to 1400 K in 9 ps and then to 100 K, and relaxed it. r²SCAN in our DFT code at 500 eV (PAW, Γ point, dipole correction) then relaxed it for up to 12 steps, towards 0.12 eV/Å. Atoms tagged 0 stayed where the potentials put them, and those tagged 2 moved as one body. The undoped stacks' and crystalline oxides' values were calculated beforehand in our DFT code, with the same PAW files. A threshold shift is the vacuum step of a blank, which is the same stack with a layer of HfO₂, less this stack's. The learned potential is poor for open 4f shells, so it melted Y in place of Dy, and only the DFT relaxation tells the two apart. There Dy is trivalent, with its 4f electrons held in the core, so their levels are left out of the gap.", "check_against_measurements": "This method missed its check: for six elements, differences between mean shifts were 0.32 V off, where 0.25 was allowed and predicting no change gives 0.44. That supports a large change's direction, and not its size. The other quantities are unchecked. Measured with Dy alone, in other stacks: about −0.25 V from a 1 nm cap, of which an unknown share reached the interface (Van Elshocht et al., Journal of Vacuum Science and Technology B 27, 209, 2009). No measured shift was compared for Li.", "limits": "There is no silicon channel, gate metal or fixed charge, and the layer was put at the interface by hand. The potentials have no explicit long-range electrostatics. PET-MAD's energies favour large dipoles more than r²SCAN's do, so it probably exaggerates differences between layers. The slab's free faces can set its gap. The melt's height is fixed by an assumed volume for each oxide, which the added thickness mostly repeats.", "note": "This is one small glass. Its step scatters from glass to glass by 0.6 to 1.2 V, depending on the layer, so only the mean of many is a prediction. A state's shares are as our DFT code divides it among the atoms, and another division would give other shares.", "caution": "Some of these results are doubtful; see the notes after them.", "zero_of_the_shifts": "The blank only adds HfO₂ to HfO₂, which should shift nothing, yet its vacuum step lies 0.26 ± 0.05 V from that of the stack with no layer, for an unknown cause. So the zero of these shifts is unsure by about that much, and those from the blank were mostly more negative than the measured ones.", "threshold_shift_of_all_cells_V": {"mean": -0.614, "standard_error": 0.071, "cells": 128, "mean_from_the_stack_with_no_layer": -0.349}, "r2SCAN": {"vacuum_step_hafnia_less_silica_eV": -0.033, "slab_gap_eV": 4.089, "highest_filled_state_shares": {"O": 0.96, "Si": 0.0, "Hf": 0.04, "Dy": 0.0, "Li": 0.0}, "lowest_empty_state_shares": {"O": 0.6, "Si": 0.12, "Hf": 0.13, "Dy": 0.12, "Li": 0.02}, "threshold_shift_V": -1.363, "largest_force_left_eV_per_angstrom": 0.108, "dopants": {"Dy": {"effective_coordination_number": 5.67, "oxygen_bond_angstrom": 2.292, "share_of_its_oxygens_on_Si": 0.59, "share_of_its_oxygens_on_Hf": 0.65}, "Li": {"effective_coordination_number": 3.22, "oxygen_bond_angstrom": 1.954, "share_of_its_oxygens_on_Si": 0.54, "share_of_its_oxygens_on_Hf": 0.62}}, "Si_O_Si_bridges": 40, "oxygens_on_one_Si": 16, "O_O_bonds": 0}, "structure_from_the_learned_potentials": {"cell_angstrom": [10.5, 10.5, 28.0], "elements": "O O Si O Si O O O O O Si Si O O O O O O O Si O O Si O O O O O Si O O O O Si O Si O Si O O Si O O O Si O O O Si O Si Si Si Si Si O O O O O O O O O Si Si Si Si O Si O Si O O O Hf O O O O O O O Hf Hf O O O O O Hf Hf O O O O O O Hf Hf O O Hf O Hf O O Hf Hf O Hf Hf O O Hf O Hf O O Hf O O O O O O Hf O Hf O O Hf O O O Hf O Hf Hf O O Hf Hf O Dy O Li O O Dy Dy O O O Dy Li O O Li Li", "tags": "1110110010000111110001001100101010111010100110110100000000110000011111112122121211122221112122111121111112211221122212222121222211221112112221121111111111111111", "positions_angstrom": [[1.125, 3.764, 11.93], [10.463, 3.934, 9.412], [1.182, 0.714, 9.066], [2.556, 7.418, 8.548], [1.268, 3.446, 10.342], [4.656, 8.946, 14.413], [2.048, 0.667, 7.721], [3.734, 3.728, 5.787], [1.342, 9.685, 9.64], [0.396, 8.59, 7.503], [4.088, 7.032, 8.197], [5.14, 9.681, 6.668], [4.251, 5.845, 7.11], [3.902, 3.768, 17.271], [2.085, 10.088, 14.264], [9.073, 5.869, 11.009], [0.364, 7.263, 9.849], [0.838, 6.317, 12.331], [7.866, 5.01, 7.398], [4.957, 4.532, 6.471], [5.914, 10.472, 7.87], [8.06, 0.026, 9.338], [1.022, 4.642, 8.361], [4.654, 8.32, 7.407], [5.077, 2.871, 11.911], [6.435, 8.696, 9.945], [7.579, 8.41, 7.699], [7.849, 2.363, 8.137], [5.379, 10.319, 14.9], [9.134, 9.117, 5.626], [5.015, 3.444, 14.537], [1.551, 3.405, 7.449], [7.147, 4.29, 9.822], [1.189, 8.236, 8.851], [5.214, 7.017, 17.082], [10.22, 6.974, 11.325], [4.646, 8.033, 11.709], [7.139, 3.821, 8.217], [3.308, 5.462, 12.592], [9.204, 5.132, 5.255], [1.746, 5.085, 12.868], [6.347, 9.361, 5.593], [3.873, 10.435, 5.995], [2.205, 4.614, 9.584], [8.12, 0.506, 15.456], [7.524, 7.031, 5.512], [7.711, 4.077, 12.409], [10.19, 1.163, 8.67], [2.306, 0.413, 6.137], [1.689, 1.901, 10.1], [7.704, 5.474, 5.849], [7.001, 9.549, 8.693], [0.225, 5.644, 5.643], [2.143, 3.384, 5.907], [7.676, 8.526, 6.073], [5.615, 3.677, 7.688], [6.231, 4.824, 5.443], [2.024, 1.841, 5.404], [4.897, 6.588, 9.501], [8.702, 2.051, 10.785], [0.423, 7.21, 5.186], [0.58, 5.734, 7.236], [1.295, 9.807, 5.471], [1.266, 4.502, 5.078], [0.193, 8.676, 5.911], [5.671, 7.472, 10.632], [7.655, 5.13, 11.17], [8.724, 1.493, 9.269], [6.548, 6.321, 11.405], [4.676, 2.366, 13.367], [3.09, 1.979, 13.415], [1.808, 1.16, 13.866], [9.111, 6.869, 21.087], [2.048, 10.499, 17.076], [7.361, 9.622, 22.861], [5.614, 8.333, 22.481], [3.582, 0.19, 19.17], [2.116, 4.349, 20.898], [2.549, 7.958, 17.634], [3.865, 1.939, 22.92], [8.97, 0.307, 16.882], [1.609, 5.22, 16.93], [5.838, 6.042, 14.348], [9.118, 3.09, 22.485], [0.363, 0.505, 21.387], [5.619, 4.341, 20.901], [0.367, 1.939, 22.914], [1.064, 1.916, 15.103], [0.302, 0.281, 19.194], [7.444, 3.322, 19.137], [9.112, 8.334, 22.48], [9.062, 9.597, 18.744], [3.859, 9.623, 22.855], [7.363, 7.181, 22.908], [6.893, 9.936, 15.38], [5.644, 1.988, 17.844], [9.493, 3.112, 17.474], [7.952, 8.363, 17.753], [7.363, 5.75, 21.381], [7.635, 1.89, 17.815], [7.647, 0.46, 19.216], [3.918, 5.493, 19.222], [2.874, 8.959, 15.773], [0.433, 5.308, 19.225], [1.904, 9.531, 18.822], [3.86, 7.183, 22.907], [3.863, 4.378, 22.853], [2.316, 4.222, 18.749], [0.494, 3.649, 15.876], [0.359, 9.624, 22.852], [3.862, 5.752, 21.381], [7.08, 6.654, 17.403], [0.675, 0.915, 12.726], [7.367, 1.937, 22.922], [3.864, 0.505, 21.393], [0.365, 4.38, 22.849], [4.47, 7.085, 13.443], [5.617, 9.592, 20.903], [2.114, 6.872, 21.083], [5.618, 3.087, 22.488], [2.116, 1.619, 21.099], [1.68, 2.624, 17.645], [5.613, 6.866, 21.091], [9.246, 5.942, 17.109], [2.111, 9.595, 20.897], [9.116, 4.344, 20.898], [2.116, 3.091, 22.483], [5.616, 1.616, 21.106], [3.583, 1.545, 17.686], [7.367, 5.838, 19.191], [9.114, 1.62, 21.101], [7.365, 0.502, 21.394], [0.173, 8.237, 18.671], [9.394, 3.67, 14.639], [9.004, 0.441, 14.12], [2.112, 8.335, 22.477], [0.688, 8.208, 15.619], [5.407, 3.858, 18.805], [0.362, 5.754, 21.376], [7.368, 4.378, 22.856], [9.107, 9.595, 20.901], [9.063, 4.605, 18.75], [0.564, 6.956, 17.174], [0.364, 7.184, 22.903], [9.552, 2.398, 12.81], [5.48, 0.966, 13.762], [0.485, 1.179, 17.436], [6.528, 4.676, 16.813], [7.461, 1.972, 15.703], [7.128, 4.103, 14.737], [0.006, 9.353, 13.721], [4.336, 0.168, 16.116], [1.503, 4.617, 14.373], [3.752, 2.81, 19.428], [4.253, 5.305, 15.89], [4.117, 7.212, 18.488], [3.125, 7.069, 14.928], [9.734, 8.282, 12.093], [4.278, 4.411, 11.248], [6.776, 2.688, 11.214]]}, "structure_after_r2SCAN": {"cell_angstrom": [10.5, 10.5, 28.0], "elements": "O O Si O Si O O O O O Si Si O O O O O O O Si O O Si O O O O O Si O O O O Si O Si O Si O O Si O O O Si O O O Si O Si Si Si Si Si O O O O O O O O O Si Si Si Si O Si O Si O O O Hf O O O O O O O Hf Hf O O O O O Hf Hf O O O O O O Hf Hf O O Hf O Hf O O Hf Hf O Hf Hf O O Hf O Hf O O Hf O O O O O O Hf O Hf O O Hf O O O Hf O Hf Hf O O Hf Hf O Dy O Li O O Dy Dy O O O Dy Li O O Li Li", "tags": "1110110010000111110001001100101010111010100110110100000000110000011111112122121211122221112122111121111112211221122212222121222211221112112221121111111111111111", "positions_angstrom": [[1.016, 3.863, 11.884], [10.457, 3.918, 9.379], [1.187, 0.722, 9.083], [2.556, 7.418, 8.548], [1.24, 3.444, 10.343], [4.149, 9.186, 14.202], [2.048, 0.667, 7.721], [3.734, 3.728, 5.787], [1.351, 9.681, 9.637], [0.396, 8.59, 7.503], [4.088, 7.032, 8.197], [5.14, 9.681, 6.668], [4.251, 5.845, 7.11], [3.114, 3.999, 16.942], [1.57, 10.23, 14.036], [9.003, 5.755, 10.937], [0.33, 7.235, 9.801], [0.618, 6.401, 12.327], [7.866, 5.01, 7.398], [4.957, 4.532, 6.471], [5.914, 10.472, 7.87], [8.078, 0.012, 9.318], [1.022, 4.642, 8.361], [4.654, 8.32, 7.407], [4.633, 3.022, 11.613], [6.407, 8.719, 9.928], [7.579, 8.41, 7.699], [7.849, 2.363, 8.137], [4.822, 10.568, 14.699], [9.134, 9.117, 5.626], [4.591, 3.671, 14.205], [1.551, 3.405, 7.449], [7.029, 4.33, 9.776], [1.189, 8.236, 8.851], [4.351, 7.286, 16.694], [10.055, 6.966, 11.223], [4.525, 8.124, 11.568], [7.139, 3.821, 8.217], [3.127, 5.622, 12.487], [9.204, 5.132, 5.255], [1.586, 5.195, 12.788], [6.347, 9.361, 5.593], [3.873, 10.435, 5.995], [2.196, 4.624, 9.586], [7.571, 0.73, 15.214], [7.524, 7.031, 5.512], [7.375, 4.091, 12.334], [10.185, 1.181, 8.736], [2.306, 0.413, 6.137], [1.72, 1.919, 10.088], [7.704, 5.474, 5.849], [7.001, 9.549, 8.693], [0.225, 5.644, 5.643], [2.143, 3.384, 5.907], [7.676, 8.526, 6.073], [5.615, 3.677, 7.688], [6.231, 4.824, 5.443], [2.024, 1.841, 5.404], [4.889, 6.573, 9.497], [8.519, 2.129, 10.748], [0.423, 7.21, 5.186], [0.58, 5.734, 7.236], [1.295, 9.807, 5.471], [1.266, 4.502, 5.078], [0.193, 8.676, 5.911], [5.632, 7.512, 10.613], [7.525, 5.147, 11.119], [8.692, 1.502, 9.288], [6.54, 6.42, 11.389], [4.236, 2.546, 13.081], [2.668, 2.08, 13.19], [1.344, 1.272, 13.532], [8.293, 7.145, 20.766], [1.361, 10.737, 16.76], [6.544, 9.898, 22.54], [4.796, 8.609, 22.16], [2.807, 0.449, 18.883], [1.298, 4.625, 20.576], [1.778, 8.188, 17.385], [3.047, 2.215, 22.599], [8.354, 0.543, 16.655], [0.827, 5.484, 16.67], [5.51, 6.369, 14.311], [8.3, 3.366, 22.164], [-0.455, 0.781, 21.066], [4.801, 4.617, 20.58], [-0.451, 2.215, 22.593], [0.43, 2.157, 14.57], [-0.479, 0.544, 18.9], [6.675, 3.572, 18.855], [8.294, 8.61, 22.158], [8.261, 9.835, 18.468], [3.041, 9.899, 22.534], [6.545, 7.458, 22.587], [6.324, 10.19, 15.2], [4.915, 2.267, 17.496], [8.755, 3.402, 17.217], [7.076, 8.621, 17.545], [6.545, 6.026, 21.06], [6.9, 2.159, 17.536], [6.856, 0.732, 18.897], [3.115, 5.736, 18.898], [2.328, 9.097, 15.568], [-0.382, 5.616, 18.894], [1.115, 9.8, 18.508], [3.042, 7.46, 22.586], [3.045, 4.655, 22.532], [1.552, 4.474, 18.47], [0.048, 3.854, 15.64], [-0.459, 9.901, 22.531], [3.044, 6.028, 21.06], [6.227, 6.942, 17.023], [0.248, 0.97, 12.366], [6.549, 2.213, 22.601], [3.046, 0.781, 21.072], [-0.453, 4.656, 22.528], [4.136, 7.352, 13.335], [4.799, 9.868, 20.582], [1.296, 7.148, 20.762], [4.8, 3.364, 22.167], [1.298, 1.896, 20.778], [0.933, 2.841, 17.295], [4.795, 7.142, 20.77], [8.392, 6.259, 16.771], [1.293, 9.871, 20.576], [8.298, 4.62, 20.577], [1.298, 3.367, 22.162], [4.798, 1.892, 20.785], [2.876, 1.774, 17.399], [6.486, 6.092, 18.834], [8.296, 1.896, 20.78], [6.547, 0.778, 21.073], [-0.626, 8.522, 18.33], [8.991, 4.063, 14.454], [8.494, 0.584, 13.904], [1.294, 8.612, 22.156], [0.019, 8.376, 15.316], [4.669, 4.146, 18.484], [-0.456, 6.03, 21.054], [6.55, 4.654, 22.535], [8.289, 9.871, 20.58], [8.245, 4.905, 18.42], [-0.243, 7.196, 16.896], [-0.454, 7.46, 22.582], [9.184, 2.511, 12.824], [5.018, 1.157, 13.521], [-0.315, 1.41, 17.219], [5.732, 4.868, 16.599], [6.958, 2.229, 15.372], [6.697, 4.394, 14.607], [-0.495, 9.493, 13.45], [3.726, 0.394, 15.868], [1.453, 4.688, 14.305], [2.98, 3.07, 19.098], [3.557, 5.357, 15.451], [3.311, 7.406, 18.15], [2.55, 7.308, 14.574], [9.411, 8.28, 11.839], [3.974, 4.655, 10.926], [6.414, 2.778, 11.09]]}, "notes_on_the_results": {"known_limit": "Where our DFT code holds a lanthanide's 4f shell in the core, it uses pslibrary's PAW files with an added f projector. That projector was set by agreement with VASP, so a repeat in VASP isn't wholly independent. "}, "run_times": ["melt and quench of 2 cells with the learned potential PET-MAD, 64 runs (160 atoms): 2,082 to 7,195 s each on 4 vCPUs (AMD EPYC, Intel Xeon).", "r²SCAN relaxation in our DFT code, 128 runs (160 atoms): 103 to 866 s each on 16 vCPUs (AMD EPYC, Intel Xeon).", "HSE06 single point in our DFT code, 4 runs (160 atoms): 633 to 886 s each on 16 vCPUs (AMD EPYC, Intel Xeon)."]}